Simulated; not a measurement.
{"film": "amorphous Ga₂O₃", "defect": "one added H", "method": "Plane-wave PAW DFT in VASP 6.6.1, with the potentials In_d, Ga_d_GW, Zn, O and H, at 450 eV, in a periodic amorphous cell of about 72 metal atoms, made self-consistent at the one k-point (¼, ¼, ¼). Each run begins with a rough one in PBEsol, which in a charged cell gives a BRMIX warning, as it starts from neutral atoms. Every run is a single point at a structure that r²SCAN relaxed in our DFT code, in a cell that a learned potential had quenched. A defect's structure is a minimum from a search about one site. It needn't be the lowest there, nor its charge the stable one. The cell has one defect for about 100 O, and a uniform background cancels any charge. Its O are matched to the perfect film's by the least movement, which also names any vacant site, and a distance from the defect is from the nearest of that site and its H. r²SCAN and LAK are meta-GGAs, and HSE06 is a screened hybrid. A quadrupole coupling, as NMR sees it, is C_Q = eQV_zz/h, where V_zz is the largest principal value in size of the electric field gradient at the nucleus, with the atoms at rest and no spin. η is that tensor's asymmetry, from 0 to 1, and near 1 the sign of C_Q means little. Q is 2.85783 for ²H, −25.58 for ¹⁷O, 772 for ¹¹⁵In, 107 for ⁷¹Ga and 122 for ⁶⁷Zn, in mb (Pyykkö, Mol. Phys. 116, 1328, 2018), the last good to 8%. The cores are frozen, so their polarisation is left out. The atoms described are any H, any hydroxyl's O, the nearest metal to any H on metal and, where electrons are trapped, the nearby metal or pair of metals whose spheres gain most s electrons in r²SCAN. Beside an H, those must also match the metals that hold the electrons in our DFT code. If that leaves no O or no metal, the most changed one is added, which is that within 4 Å whose 1s level the defect moves most, up or down. In, Ga and Zn count as bonded to O within 2.65, 2.35 and 2.5 Å, and to H within 2.45, 2.2 and 2.25, and H to O within 1.3.", "film's_making": "The film is modelled by 8 cubic, periodic and stoichiometric cells of 180 atoms, with no surface and no hydrogen of their own. A learned potential cooled each from a melt, at 10 K/ps from 1,900 to 700 K, at no pressure. r²SCAN relaxed the cells to zero pressure, though a cube keeps a shear stress of about 1 GPa, and aged them: it put a vacancy (neutral, and +2) or a proton at each O, or a hydride beside each metal atom, relaxed, undid that and relaxed again, and kept any form that was over 0.04 eV lower with no O–O or metal–metal bond. A wider search can still find lower ones. A sputtered or ALD film isn't made so, and its structure may differ.", "known_errors": "Against PySCF's r²SCAN with all electrons in 11 small molecules, the gradients at In, Ga and Zn were on average 10 to 12% too small with the usual potentials, and 2 to 4% with semicore ones, which free the next s and p shells. With either they were about 4% too small at O, and 3% too large at H. In four cells of amorphous InGaZnO₄, semicore potentials raised In's by 10%, Ga's by 9% and Zn's by 4%. No value here is corrected for that. In five defects' cells with the usual potentials, a cutoff of 600 eV or four k-points moved an element's in r²SCAN by under 1% on average. No larger cell was tried, and no second code has repeated a film.", "lab_check": "Against seven measured couplings of Zn, Ga and O in crystalline oxides and hydroxides, r²SCAN's median miss was 20%, which misses our bar of 15%, LAK's 20% and HSE06's 18%. r²SCAN's were 20 to 26% too small at three Ga, 43% at the one Zn, and up to 17% too large at three O. With semicore potentials, which we tried afterwards, its median miss was 18%. We found none at In or H, or in a film.", "series": "Quadrupole couplings: added H atoms in amorphous Ga₂O₃", "cell": {"name": "cell 5, site 112", "atoms_with_no_defect": "Ga72 O108", "side_Å": 12.87, "film's_density_g/cm³": 5.26}, "charge": "+1", "hydrogen_is": "a hydroxyl", "atoms_within_4_Å_of_the_defect_or_described_below,_by_their_numbers_in_this_cell,_xyz_in_Å": "H 180: 0.00 0.00 0.00; O 77: 0.16 0.93 0.25; O 172: -0.42 -1.18 -1.48; Ga 56: 1.65 1.71 -0.69; Ga 19: 0.71 1.33 2.01; O 109: 0.84 -0.35 2.64; Ga 50: -0.82 0.28 -2.65; O 89: 0.58 1.48 -2.30; O 100: -2.79 -0.58 0.21; O 153: -1.02 -2.45 1.07; Ga 68: -1.92 -2.06 -0.62; O 120: -1.98 1.45 -1.77; Ga 26: -2.97 1.16 -0.23; Ga 65: -0.51 -1.71 2.72; O 112: 2.31 1.88 1.34; O 149: 3.08 0.60 -1.20; Ga 6: 0.79 -2.40 -2.27; O 145: -1.89 -0.31 2.90; O 79: -0.40 3.60 -0.09; Ga 29: -1.05 3.08 -1.73; Ga 32: 2.39 -1.33 2.56; O 122: -2.68 2.41 1.12; O 146: -0.37 2.17 3.22; O 179: 3.40 -1.67 1.13", "about_this_form": ["The film doesn't go back once this defect is undone, so its changes include a lasting rearrangement."], "nuclei": [{"nucleus": "²H of atom 180", "is": "a hydroxyl's H", "neighbours_(and_how_many_O_each_metal_has)": "nearest O at 0.976 and 1.94 Å; its O has Ga at 1.88 Å (4 O), Ga at 1.94 Å (5 O)", "C_Q_MHz": {"r²SCAN": 0.261, "LAK": 0.261, "HSE06": 0.262}, "η": {"r²SCAN": 0.04, "LAK": 0.04, "HSE06": 0.04}}, {"nucleus": "¹⁷O of atom 77", "is": "a hydroxyl's O", "neighbours_(and_how_many_O_each_metal_has)": "Ga at 1.88 Å (4 O), Ga at 1.94 Å (5 O); H at 0.976 Å", "from_the_defect_Å": 0.98, "in_the_perfect_film": "Ga at 1.85 Å (4 O), Ga at 1.86 Å (4 O), Ga at 1.92 Å (5 O)", "moved_from_there_Å": 0.19, "in_the_perfect_film_in_r²SCAN": {"C_Q_MHz": 5.73, "η": 0.6}, "C_Q_MHz": {"r²SCAN": -6.35, "LAK": -6.49, "HSE06": -6.41}, "η": {"r²SCAN": 0.9, "LAK": 0.84, "HSE06": 0.91}}, {"nucleus": "⁷¹Ga of atom 19", "is": "the most changed metal within 4 Å", "neighbours": "O at 1.80, 1.82, 1.82 and 1.88 Å; nearest metal Ga at 2.89 Å", "from_the_defect_Å": 2.51, "in_the_perfect_film": "O at 1.80, 1.82, 1.82 and 1.85 Å; nearest metal Ga at 2.85 Å", "moved_from_there_Å": 0.04, "in_the_perfect_film_in_r²SCAN": {"C_Q_MHz": 13.2, "η": 1.0}, "C_Q_MHz": {"r²SCAN": 20.6, "LAK": 20.7, "HSE06": 21.3}, "η": {"r²SCAN": 0.56, "LAK": 0.56, "HSE06": 0.59}}], "other_atoms_within_4_Å": {"columns": "the atom (and its neighbours), its distance from the defect in Å, C_Q in MHz in the perfect film in r²SCAN, the same here in r²SCAN, LAK and HSE06, and η here in r²SCAN", "rows": ["O 172 (Ga3) 1.94 5.82 4.61 4.39 4.71 0.33", "Ga 56 (5 O) 2.48 8.3 -9.5 -9.6 -9.7 0.77", "O 109 (Ga3) 2.79 4.89 4.86 4.46 5.07 0.27", "Ga 50 (4 O) 2.79 -21.2 -21.2 -21.2 -22.0 0.10", "O 89 (Ga3) 2.80 4.89 -3.89 -3.74 -3.97 0.83", "O 100 (Ga3) 2.86 6.02 6.45 6.06 6.65 0.28", "O 153 (Ga3) 2.86 5.21 5.18 4.84 5.37 0.78", "Ga 68 (5 O) 2.89 16.0 16.8 17.1 17.2 0.57", "O 120 (Ga3) 3.02 4.75 5.87 5.59 6.01 0.36", "Ga 26 (4 O) 3.20 10.1 -13.5 -13.6 -14.1 0.75", "Ga 65 (5 O) 3.25 -7.8 -9.3 -9.4 -9.5 0.54", "O 112 (Ga3) 3.27 -4.90 -5.01 -4.72 -5.20 0.70", "O 149 (Ga3) 3.36 6.82 6.54 6.17 6.72 0.27", "Ga 6 (4 O) 3.40 -18.5 -17.3 -17.3 -17.9 0.52", "O 145 (Ga3) 3.48 5.33 6.13 5.74 6.31 0.34", "O 79 (Ga3) 3.63 4.77 4.61 4.34 4.78 0.55", "Ga 29 (4 O) 3.69 -15.3 18.5 18.8 19.1 0.76", "Ga 32 (4 O) 3.74 -21.1 21.3 21.3 -22.3 0.99", "O 122 (Ga3) 3.78 6.26 6.07 5.71 6.26 0.17", "O 146 (Ga3) 3.89 4.49 4.40 4.17 4.53 0.76", "O 179 (Ga2) 3.96 5.49 -5.50 -5.09 -5.77 0.91"]}, "run_times": ["r²SCAN ground state, with core levels and field gradients, in VASP, 2 runs (180 to 181 atoms): 764 to 773 s each on 16 vCPUs (AMD EPYC).", "LAK ground state, with core levels and field gradients, in VASP (181 atoms): 717 s on 16 vCPUs (Intel Xeon).", "HSE06 ground state, with core levels and field gradients, in VASP (181 atoms): 2,233 s on 16 vCPUs (AMD EPYC)."]}